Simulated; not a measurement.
{"formula": "BaNiIn", "space_group": "P2_1/m", "property": "plasma frequency and Fermi velocity", "method": {"name": "r²SCAN+rVV10", "program": "The DFT code and BoltzTraP2 26.3.1", "known_error": "In our tests on 28 metals, its plasma frequencies missed the measured ones by 13% in the median and were mostly too high, most of all in the magnets Fe and FeSn, at 1.7 and 2.6 times the measured."}, "notes": ["BoltzTraP2 interpolated the bands from 918 irreducible k-points. The sums over the Fermi surface are at 300 K, without spin–orbit coupling. The plasma frequency is Drude's, unscreened. All electrons are taken to have one mean free path λ, which isn't calculated. Correlations that make electrons heavier are left out."], "structure": {"cell": {"a": 4.956, "b": 4.337, "c": 7.973, "beta": 99.12}, "sites": [["Ba", "2e", 0.2157, 0.25, 0.3116], ["Ni", "2e", 0.8699, 0.25, 0.9906], ["In", "2e", 0.338, 0.25, 0.8733]], "relaxed_in": "r²SCAN+rVV10", "starting_structure": "a calculated one from the Alexandria database"}, "values": {"plasma_frequency_eV": 2.88, "rms_fermi_velocity_1e5_m_per_s": 3.77, "resistivity_times_mean_free_path_1e-16_ohm_m2": 24.0, "lowest_plasma_frequency_eV": 1.89, "highest_plasma_frequency_eV": 3.42, "resistivity_times_mean_free_path_along_best_axis_1e-16_ohm_m2": 15.8, "resistivity_times_mean_free_path_along_worst_axis_1e-16_ohm_m2": 56.8}, "ground_state": {"method": "r²SCAN+rVV10", "program": "dft", "energy_above_hull_meV_per_atom": 94, "magnetic_order": "none"}, "notes_on_the_results": {"notes": ["The plasma frequency is 3.42 eV along b, 3.11 along a and 1.89 normal to the ab plane, with a root mean square of 2.88. On their own k-mesh, these sums have 0.63 states per eV and atom at the Fermi level.", "The resistivity times λ is 15.8 × 10⁻¹⁶ Ω m² along b, 22.7 along a and 56.8 normal to the ab plane, with a harmonic mean of 24.0.", "The remaining notes are on the crystal's structure and ground state.", "Another structure of this formula, one from Alexandria in space group C2/m, lies 8 meV per atom below the crystal."]}, "run_times": {"this_property": ["r²SCAN+rVV10 single point with band energies, 5 runs (6 atoms, 280 k-points): from 6 s (bands at 130 k-points) to 23 s (bands at 345 k-points) on 16 vCPUs (AMD EPYC), summing to 68 s.", "BoltzTraP2, band interpolation and Boltzmann transport, 3 runs (6 atoms, 5 bands): from 3 s (130 irreducible k-points) to 6 s (345 irreducible k-points) on 4 vCPUs (Intel Xeon), summing to 13 s.", "Together these used 19 vCPU-minutes."]}}